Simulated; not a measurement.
{"formula": "K3CeY2Se6", "space_group": "C2/m", "property": "magnetic ground state among collinear orders", "method": {"name": "r²SCAN+rVV10", "program": "dft", "known_error": "On compounds of Ce, Yb and the actinides in our tests, it told rightly whether a magnet has a net moment or is an antiferromagnet in 29 of 41, and gave moments to 30 of 43 that have no magnetic order. Its competing phases and elements may have used any of our builds. Put on one zero, their energies agreed within 0.13 meV per atom in nine of ten, but about one magnetic run in fifty ended in another state."}, "notes": ["The moments are spins alone, and a site's is that within a sphere whose radius is about 0.4 of its atom's shortest bond.", "r²SCAN leaves the 4f electron of trivalent Ce at the Fermi level, which can make an insulator a metal. A partly filled 4f shell has several states in r²SCAN, and a calculation can end in one that is up to 0.1 eV per atom above the lowest.", "The moment on Ce is the spin alone, without the orbital moment, which opposes the spin and is usually larger."], "caution": "Some of these results are doubtful; see the notes after them.", "structure": {"cell": {"a": 7.346, "b": 12.726, "c": 7.938, "beta": 107.99}, "sites": [["K", "2a", 0, 0, 0], ["K", "4g", 0, 0.3353, 0], ["Ce", "2d", 0, 0.5, 0.5], ["Y", "4h", 0, 0.1669, 0.5], ["Se", "4i", 0.2273, 0, 0.7095], ["Se", "8j", 0.2413, 0.3288, 0.7099]], "relaxed_in": "r²SCAN+rVV10", "starting_structure": "a calculated one from the Alexandria database"}, "values": {"magnetic_order": "ferromagnetic", "kind_of_order_is_decided_in_this_method": false, "net_moment_μB_per_formula_unit": 1.0, "magnetisation_T": 0.033, "site_moments_μB": {"Ce": 1.01}, "list_of_orders": [{"order": "parallel spins", "energy_meV_per_magnetic_atom": 0}, {"order": "spins opposed in none of the Ce–Ce pairs at 7.35 Å and all at 7.94 Å", "energy_meV_per_magnetic_atom": 0.0}, {"order": "spins opposed in 2/3 of the Ce–Ce pairs at 7.35 Å and none at 7.94 Å", "energy_meV_per_magnetic_atom": 0.2}, {"order": "spins opposed in 2/3 of the Ce–Ce pairs at 7.35 Å and all at 7.94 Å", "energy_meV_per_magnetic_atom": 0.2}]}, "ground_state": {"method": "r²SCAN+rVV10", "program": "dft", "energy_above_hull_meV_per_atom": 4}, "notes_on_the_results": {"notes": ["By their coarse meshes of k-points, the list's energies can be several meV off.", "The magnetic order is undecided, since the lowest states are too close to rank with confidence. One of them has opposed spins and no net moment, and the values are for another. The spins lie 7.3 Å or more apart and hardly couple, so they would be paramagnetic at all but the lowest temperatures.", "This is the lowest state found from seven collinear starts. The list's distances and energies, per Ce, are from rougher runs with fewer k-points, on the structure relaxed from parallel spins. With the full k-points, and relaxed only where that promised a gain, the best other state lies within 0.1 meV per Ce of it. The list leaves out the state without moments, which lies at +681.", "Beside the open 4f shell of trivalent Ce, the gap in r²SCAN+rVV10 usually opens at the 4f levels, and one of this size was typically a third of HSE06's in our tests."]}}